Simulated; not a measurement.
{"formula": "ZrMn2SiC", "space_group": "Cmcm", "property": "magnetic moments under pressure", "method": {"name": "r²SCAN, from cells of slightly less and more volume with the shape and atoms relaxed, at 0 K", "program": "dft", "known_error": "In our tests of r²SCAN on three strongly magnetic metals, the net moment's fall with pressure was within 12% of the measured one in two of them, but three times too small in YFe₂, and in 29 crystals whose d ln m/d ln V was 1 or more, another meta-GGA found no magnetic order in half, and typically differed by a factor of two in the rest."}, "notes": ["r²SCAN can give V, Cr or Mn moments that are too large, or that the real metal lacks, and may then make it far too soft. In one test, on ten metals in which a third or more of the atoms were of those elements and had at least 1 μB, three bulk moduli were 24 to 43% below the measured ones, and the rest within 18%.", "The remaining notes are on the crystal's structure and ground state.", "r²SCAN can give a metal moments that are too large, or that the real one lacks, and can choose the wrong order."], "structure": {"cell": {"a": 3.452, "b": 10.69, "c": 6.953}, "sites": [["Zr", "4c", 0, 0.4644, 0.25], ["Mn", "8f", 0, 0.1671, 0.0561], ["Si", "4c", 0, 0.7402, 0.25], ["C", "4a", 0, 0, 0]], "relaxed_in": "r²SCAN", "starting_structure": "a calculated one, made by putting other elements into a structure from the Materials Project or the Crystallography Open Database and relaxing it with the learned potential PET-OMat"}, "values": {"log_moment_slope_with_log_volume": 2.59, "hydrostatic_bulk_modulus_GPa": 159}, "ground_state": {"method": "r²SCAN", "program": "dft", "energy_above_hull_meV_per_atom": 124, "magnetic_order": "antiferromagnetic"}, "notes_on_the_results": {"notes": ["With 2% less and more volume (steps of 0.02 in ln V), and the shape and atoms relaxed, in the same magnetic order, the pressure changes by +3.33 and −3.04 GPa, which is a bulk modulus of 159 GPa. Each 1% of volume changes a by 0.29%, b by 0.46% and c by 0.25%.", "The integral of the spin density's size, which is 0.93 μB per atom, changes by −5.30% when squeezed and by +5.06% when stretched, so d ln m/d ln V is 2.59."]}, "run_times": {"this_property": ["r²SCAN relaxation in a fixed cell, 6 runs (20 atoms, 336 k-points, spin-polarised): from 24 s (1 step) to 50 s (4 steps) on 16 vCPUs (Intel Xeon), summing to 4.2 min."]}}